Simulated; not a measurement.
{"formula": "K5IO6", "space_group": "C2/m", "property": "band gap", "method": {"name": "HSE06, without phonons or spin–orbit coupling, but for the values that name the coupling", "program": "dft", "known_error": "In our tests on 150 semiconductors to which it gave 1 to 4 eV, HSE06 missed the measured gap by 0.3 eV on average, and was up to about 1 eV too narrow in ionic ones."}, "notes": ["The change that spin–orbit coupling makes to the gap is from HSE06 made self-consistent with it.", "Coordinates of k are in the reciprocal axes of the conventional cell."], "values": {"band_gap_eV": 3.55, "gap_type": "indirect", "valence_top_at": "zone-boundary point k = (0.5, 0.5, −0.5)", "conduction_bottom_at": "Γ", "least_direct_gap_eV": 3.61, "least_direct_gap_at": "Γ", "band_gap_with_spin_orbit_eV": 3.55, "least_direct_gap_with_spin_orbit_eV": 3.61}, "structure": {"cell": {"a": 6.462, "b": 10.973, "c": 6.244, "beta": 111.1}, "sites": [["K", "2a", 0, 0, 0], ["K", "4g", 0, 0.331, 0], ["K", "4h", 0, 0.1655, 0.5], ["I", "2d", 0, 0.5, 0.5], ["O", "4i", 0.3225, 0, 0.6862], ["O", "8j", 0.1857, 0.3766, 0.6921]], "relaxed_in": "r²SCAN", "starting_structure": "a calculated one, made by putting other elements into a structure from the Materials Project or the Crystallography Open Database and relaxing it with the learned potential PET-OMat"}, "ground_state": {"method": "r²SCAN", "program": "dft", "energy_above_hull_meV_per_atom": 0, "band_gap_eV": 2.45, "band_gap_with_spin_orbit_eV": 2.45, "magnetic_order": "none"}, "run_times": {"this_property": ["HSE06 single point with band energies, 2 runs (12 atoms): 10 s (3×3×3 k-mesh, bands at 1 k-point) and 21 s (60 k-points, bands at 4 k-points) on 16 vCPUs (AMD EPYC).", "HSE06+SOC single point with band energies (12 atoms, 3×3×3 k-mesh, bands at 1 k-point): 58 s on 16 vCPUs (AMD EPYC).", "Together these used 24 vCPU-minutes."]}}